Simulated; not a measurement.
{"formula": "Sr7In3O2", "space_group": "Cmmm", "property": "magnetic ground state among collinear orders", "method": {"name": "r²SCAN", "program": "dft", "known_error": "On metals with no moment on V to Ni or in an f shell in our tests, it told rightly whether a magnet has a net moment or is an antiferromagnet in 4 of 7, gave moments to 7 of 18 that have no magnetic order, and made weak magnets' moments several times too large. Its competing phases and elements may have used one too. Put on one zero, their energies agreed within 0.13 meV per atom in nine of ten, but about one magnetic run in fifty ended in another state."}, "notes": ["The moments are spins alone, and a site's is that within a sphere whose radius is about 0.4 of its atom's shortest bond.", "A label such as In1 counts that element's sites, in the structure's order."], "caution": "Some of these results are doubtful; see the notes after them.", "structure": {"cell": {"a": 5.106, "b": 25.475, "c": 5.268}, "sites": [["Sr", "2a", 0, 0, 0], ["Sr", "4i", 0, 0.2015, 0], ["Sr", "4i", 0, 0.3997, 0], ["Sr", "4j", 0, 0.102, 0.5], ["In", "2c", 0.5, 0, 0.5], ["In", "4j", 0, 0.2919, 0.5], ["O", "4i", 0, 0.103, 0]], "relaxed_in": "r²SCAN", "starting_structure": "a calculated one from the Alexandria database"}, "values": {"magnetic_order": "ferromagnetic", "kind_of_order_is_decided_in_this_method": false, "net_moment_μB_per_formula_unit": 0.29, "magnetisation_T": 0.01, "site_moments_μB": {"In1": 0.1}, "spin_polarisation_at_fermi_level_percent": -12, "list_of_orders": [{"order": "parallel spins", "energy_meV_per_magnetic_atom": 0}, {"order": "no moments", "energy_meV_per_magnetic_atom": 4.8}]}, "ground_state": {"method": "r²SCAN", "program": "dft", "energy_above_hull_meV_per_atom": 4}, "notes_on_the_results": {"notes": ["By their coarse meshes of k-points, the list's energies can be several meV off.", "The polarisation is averaged over about 0.1 eV, and is negative since it favours the minority spin.", "The magnetic order is undecided, since no order with opposed spins was tried. The values are for parallel spins. DFT often gives a metal weak moments that the real one lacks, so this one's may not be real.", "This is the lowest state found from two collinear starts. The list's distances and energies, per magnetic atom, are from rougher runs with fewer k-points, on the structure relaxed from parallel spins. With the full k-points, and relaxed only where that promised a gain, the best other state lies 3.9 meV per magnetic atom higher. The atoms that count as magnetic here are 1/3 of the In."]}}